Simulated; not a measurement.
{"what": "Modifying a surface, as before an etch: added N, on bare Nb(110)", "coverage": "1 N atom in the cell, which is 1.1 per nm², or 1/12 for each (1×1) cell of the unreconstructed face", "series": "The coverage changes, through 1, 3, 4, 6, 9, 12 and 18 in the cell.", "method": "Plane-wave PAW DFT in our DFT code, with a smooth cutoff centred on 570 eV, a shifted 3×4 mesh, a dipole correction, and Gaussian smearing of 0.2 eV, extrapolated to zero. Slabs and gases were relaxed in r²SCAN+rVV10. RPBE and rev-vdW-DF2 are single points on the r²SCAN+rVV10 structures and lattice, and of those only rev-vdW-DF2 has dispersion. The cell keeps the untreated lattice, so a modified layer can be strained. Energies have no zero-point, thermal or spin–orbit terms, and none is a barrier. Each slab's energy had a search for lower electronic states, spin-polarised ones included. Each gas is the lowest of a few shapes, in each functional's own lowest spin, which needn't be the measured ground state.", "starting_surface": "Nb₆₀, over 92.1 Å². The slab was cut from the bulk crystal, with 5 atomic layers. The lowest 2 are held at the bulk's places.", "search": "Basin hopping with short anneals, on the learned potentials PET-MAD-XS and PET-MAD-S (1.6), which have no spin, tried 5,986 structures, with the added atoms on the surface, in its bonds and beneath it. The lowest structures with other added elements were also tried here, first on a learned potential. The surface's own atoms could move, but none was added or lost. A structure didn't count if a molecule had come off, if two like added atoms had bonded, if one lay among the held atoms, or if it stood over 6 Å above the starting top. DFT calculated 6 of them and relaxed 2, with PET-MAD-S choosing the optimiser's steps. DFT ranked them without spin, apart from the few that had a search for lower states. The lowest in this cell needn't be the real surface's form, nor one that it can reach.", "known_errors": "This kind's check against measurements passed for structures, and missed for energies and levels. In r²SCAN+rVV10, 25 bond lengths of adatoms on metals, Si and Ge were off by a mean 1.3% (0.03 Å), and the commonest site was right in all 30 layers, though for I on Ni(100) the lowest structure was a rebuilt one, and not the measured overlayer. It overbound H, O, Cl and I on metals by a mean 12% of the bond to the free atom (0.41 eV in 14 cases, against a mark of 8%), and by 28% in the four with a halogen. On those 14, rev-vdW-DF2 erred by 12% and RPBE by 5%. They take the lowest calculated coverage, which can be below the measured one. In r²SCAN+rVV10, eight changes of a work function, ionisation energy or electron affinity were off by a mean 38% (0.51 eV, against a mark of 25%), and 11 of 12 measured signs were right. The largest error was 87% (2.6 eV), for O on diamond, where the search found a rebuilt layer that the real surface needn't have. Against nine measured enthalpies of reactions among main-group gases, the bare electronic energies were off by a mean 2% (0.16 eV) in r²SCAN+rVV10, 8% in RPBE, 5% in rev-vdW-DF2 and 2% in HSE06. Against four of tungsten's fluorides, which also lack spin–orbit coupling, r²SCAN+rVV10 overbound by a mean 7% (0.9 eV). Removal energies haven't been checked against measurements, and aren't etch rates. They can jump by several eV between coverages, with how well the hole heals. Of about 1,600 whose remaining atoms another calculation also reached, a fifth were over 10% lower with the rest in its lowest known form. RPBE's removal energies can be far below the others'. In one test each on Si, TiN and HfO₂, relaxing the slabs in RPBE at its own volume raised them by 1, 5 and 19% (up to 0.65 eV), which closed under a fifth of that difference. A second search, twice as hard and from another seed, ended over 0.05 eV a cell above or below the first in 3 of 78 plain overlayers, and in 33 of 76 rebuilt layers. Those 33 differed by a median 3% of the mean reaction energy (0.04 eV), and four by over 10%. On the same structures and one k-point, VASP differed from our DFT code by a mean 0.7% in both 173 reaction energies (0.01 eV) and 100 removal energies (0.03 eV).", "lowest_structure_in_r²SCAN+rVV10": "The added atoms lie on the surface, and break none of its back bonds.", "reaction_energies_eV (negative is downhill)": [{"reaction": "1/2 N₂(g) → N(surface)", "mean_from_the_starting_surface": {"r²SCAN+rVV10": -3.19, "RPBE": -2.33, "rev-vdW-DF2": -2.87}, "methods_on_its_sign": "they agree"}, {"reaction": "N(g) → N(surface)", "mean_from_the_starting_surface": {"r²SCAN+rVV10": -7.99, "RPBE": -7.39, "rev-vdW-DF2": -8.03}, "methods_on_its_sign": "they agree"}, {"reaction": "NH₃(g) → N(surface) + 3/2 H₂(g)", "mean_from_the_starting_surface": {"r²SCAN+rVV10": -2.2, "RPBE": -1.53, "rev-vdW-DF2": -2.03}, "methods_on_its_sign": "they agree"}], "taking_off_an_atom": {"about": "The energy to take one atom of the surface into the gas, alone or with ligands from within 5 Å. PET-MAD-S ranked up to 12 unlike atoms that have enough within that reach, mostly with only their own and the nearest others, and DFT relaxed what the easiest of those left behind. That had no further search, so each value is an upper bound on its reaction's energy in this cell. A lone atom was taken from a modified site. Bonds and moves are net changes, since a like atom can drop into the hole. Only these products were tried.", "from_this_surface": [{"leaves_as": "Nb(g)", "its_unpaired_electrons_in_r²SCAN+rVV10": 5, "energy_eV": {"r²SCAN+rVV10": 8.49, "RPBE": 7.93, "rev-vdW-DF2": 8.98}, "methods_on_the_sign": "they agree", "bonds_cut": {"Nb–Nb": 7, "Nb–N": 1}, "atoms_tried": 2, "largest_move_of_the_rest_Å": 0.37}], "from_the_starting_surface": [{"leaves_as": "Nb(g)", "its_unpaired_electrons_in_r²SCAN+rVV10": 5, "energy_eV": {"r²SCAN+rVV10": 8.08, "RPBE": 7.62, "rev-vdW-DF2": 8.63}, "methods_on_the_sign": "they agree", "bonds_cut": {"Nb–Nb": 6}, "atoms_tried": 2, "largest_move_of_the_rest_Å": 0.13}]}, "the_modified_layer": {"about": "All in r²SCAN+rVV10, as means over each group. For the surface's own atoms, two numbers are the values before and after the modification. Bonds are judged by distance. A back bond joins two of the starting surface's atoms, other than H and terminal groups, and counts as broken once it's 25% longer or another atom has gone into it. ICOHP (more negative for a stronger covalent bond, and not a bond energy) and the bond order ICOBI come from our DFT code's own, still provisional projection, and compare only between bonds of the same elements. Bader's charges are left out where their basins are in doubt. Löwdin's depend on the projection, and show only trends.", "added_atoms": [{"atoms": "1 N, bonded to 5 Nb", "height_over_those_Å": 0.63, "Bader_charge_e": -1.65, "Löwdin_charge_e": -0.73, "N–Nb": {"length_Å": 2.177, "range_Å": [2.02, 2.38], "ICOHP_eV": -3.71, "ICOBI": 0.54}}], "lowest_and_highest_added_atom_over_the_starting_top_Å": [0.22, 0.22], "mean_distance_to_the_nearest_like_added_atom_Å": {"N": 9.32}, "the_surface's_atoms": [{"atoms": "5 Nb, bonded to 1 N of the added atoms", "rise_Å": 0.04, "Bader_charge_e": [-0.06, 0.35], "change_of_Löwdin_charge_e": 0.23, "back_bonds_an_atom": {"before": 6.4, "kept": 6.4, "new": {"Nb": 1.2}}, "kept_back_bonds": {"to": "Nb", "length_Å": [2.829, 2.886], "ICOHP_eV": [-2.07, -1.77], "ICOBI": [0.57, 0.478]}}], "broken_back_bonds_in_the_cell": 0}, "levels_eV": {"work_function_before_and_after": {"r²SCAN+rVV10": [4.69, 4.63], "RPBE": [4.38, 4.32], "rev-vdW-DF2": [4.72, 4.67]}, "its_change": {"r²SCAN+rVV10": -0.06, "RPBE": -0.06, "rev-vdW-DF2": -0.05}}, "other_structures": {"others_that_r²SCAN+rVV10_relaxed_to_within_0.01_to_0.2_eV_a_cell": 0, "some_with_other_sites_or_bonds (which needn't be the next lowest)": [{"r²SCAN+rVV10_energy_above_this_one_eV_a_cell": 0.32, "added_atoms": "1 N bonded to 6 Nb, with at least one of those over 0.6 Å above it. Broken bonds of the surface's own: 0."}]}, "structure": {"about": "Relaxed in r²SCAN+rVV10, in Cartesian Å, and without its 36 deepest atoms.", "cell": [[10.925, 0.0, 0.0], [-3.973, 8.427, 0.0], [0.0, 0.0, 29.0]], "added": ["N 5.96 2.81 11.44"], "others": ["Nb 5.46 7.72 11.29", "Nb 2.49 6.32 11.29", "Nb 4.14 1.95 11.29", "Nb 7.78 3.67 11.29", "Nb -0.95 2.05 11.24", "Nb 1.94 3.56 11.24", "Nb 0.01 7.66 11.24", "Nb -2.99 6.39 11.24", "Nb 1.39 0.66 11.23", "Nb -0.40 4.96 11.23", "Nb 5.01 4.82 11.21", "Nb 6.91 0.80 11.21", "Nb 3.97 7.02 9.07", "Nb 5.96 2.81 9.07", "Nb 5.46 0.01 9.00", "Nb 8.44 1.42 9.00", "Nb 6.46 5.61 9.00", "Nb 3.48 4.20 9.00", "Nb 6.91 8.41 8.96", "Nb 1.04 5.64 8.96", "Nb -1.49 7.02 8.96", "Nb 0.50 2.81 8.95", "Nb -1.91 4.25 8.92", "Nb 2.91 1.37 8.92"]}, "run_times": ["r²SCAN+rVV10 relaxation of the starting surface in our DFT code, with other functionals' single points (60 atoms): 4,044 s on 16 vCPUs (Intel Xeon).", "r²SCAN+rVV10 relaxations of a gas in our DFT code, with other functionals' single points, 5 runs (1 to 4 atoms): 29 to 966 s each on 8 vCPUs (AMD EPYC, Intel Xeon).", "relaxations with the treatment undone, on the learned potential PET-MAD-S (1.6): 15 s on 32 vCPUs (Intel Xeon 6975P-C).", "r²SCAN+rVV10 relaxations of the surfaces that products leave behind, in our DFT code, with other functionals' single points, 2 runs (59 to 60 atoms): 915 to 2,183 s each on 32 vCPUs (AMD EPYC, Intel Xeon 6975P-C).", "basin hopping on the learned potentials PET-MAD-XS and PET-MAD-S (1.6), 2 runs (61 atoms): 376 to 414 s each on 16 vCPUs (Intel Xeon).", "r²SCAN+rVV10 relaxations of a coverage's candidates in our DFT code, with other functionals' single points (61 atoms): 2,178 s on 32 vCPUs (AMD EPYC).", "relaxations with a learned potential, and not DFT (61 atoms): 1 s on one shared H100."]}